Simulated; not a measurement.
{"formula": "RbKSn2Bi2", "space_group": "P3m1", "property": "relaxed structure and formation energy", "method": {"name": "r²SCAN+rVV10", "program": "our DFT code"}, "notes": ["A learned potential took the relaxation's first steps, and DFT finished it. No distortion of lower symmetry was looked for, except any that an order of spins or orbitals brings, so the crystal may be unstable against one.", "The values with spin–orbit coupling rest on a further run, with no atom moved. All the others leave it out. In our tests on six compounds, our DFT code and VASP differed by 0.01 eV per atom on average in the coupling's effect on the formation energy.", "The hull is built from a list of measured and predicted phases of these elements, in the same method. Most of those were relaxed by a learned potential and then loosely by DFT, which in a few left the potential's cell as it was.", "Without spin–orbit coupling, which lowers free atoms of Tl, Pb, Bi and Po, the cohesive energy is too high.", "A label such as Sn1 counts that element's sites, in the structure's order.", "Our list of phases has no other structure of this formula, so none was compared.", "Its two gaps alone don't show whether spin–orbit coupling has inverted the bands.", "Without spin–orbit coupling, the gap in r²SCAN+rVV10 of a compound of Pb, Bi or Po can be far wider than the real one, as it is in PbTe and Bi₂Te₃."], "caution": "Some of these results are doubtful; see the notes after them.", "values": {"formation_energy_eV_per_atom": -0.35, "energy_above_hull_meV_per_atom": 0, "cohesive_energy_eV_per_atom": 2.65, "band_gap_eV": 0.13, "gap_is_direct": false, "least_direct_gap_eV": 0.23, "density_g_per_cm3": 5.55, "volume_Å3_per_atom": 38.9, "magnetic_order": "none", "formation_energy_with_spin_orbit_eV_per_atom": -0.338, "band_gap_with_spin_orbit_eV": 0.08, "least_direct_gap_with_spin_orbit_eV": 0.19, "dimensions_of_bonding": 3, "is_polar": true, "nearest_neighbours_Å": {"Sn–Bi": 2.99, "K–Bi": 3.59, "Rb–Bi": 3.71}, "neighbours": {"Rb": "3 Bi at 3.71 Å, 3 Sn at 3.75 Å and 6 Rb at 4.51 Å [1 more Bi at 4.16 Å]", "K": "3 Bi at 3.59 Å and 3 Sn at 3.62 Å [1 more Bi at 3.98 Å]", "Sn1": "3 Bi at 2.99 Å and 3 K at 3.62 Å", "Sn2": "3 Bi at 2.99 Å and 3 Rb at 3.75 Å", "Bi1": "3 Sn at 2.99 Å and 3 K at 3.59 Å", "Bi2": "3 Sn at 2.99 Å and 3 Rb at 3.71 Å"}, "lowest_mixture_of_other_formulas": [{"formula": "KSnBi", "space_group": "P6_3mc", "share_of_atoms": 0.5, "formation_energy_eV_per_atom": -0.347, "structure_is_by_analogy": true}, {"formula": "RbSnBi", "space_group": "P6_3mc", "share_of_atoms": 0.5, "formation_energy_eV_per_atom": -0.352, "structure_is_from": "Alexandria"}], "energy_above_that_mixture_meV_per_atom": 0}, "structure": {"cell": {"a": 4.511, "c": 13.246}, "sites": [["Rb", "1a", 0, 0, 0], ["K", "1b", "1/3", "2/3", 0.4997], ["Sn", "1c", "2/3", "1/3", 0.3096], ["Sn", "1c", "2/3", "1/3", 0.7966], ["Bi", "1a", 0, 0, 0.6861], ["Bi", "1b", "1/3", "2/3", 0.1991]], "relaxed_in": "r²SCAN+rVV10", "before_relaxation": {"source": "a calculated one from the Open Quantum Materials Database", "space_group": "P3m1", "cell": {"a": 4.591, "c": 13.56}, "sites": [["Rb", "1a", 0, 0, 0], ["K", "1b", "1/3", "2/3", 0.4988], ["Sn", "1c", "2/3", "1/3", 0.3082], ["Sn", "1c", "2/3", "1/3", 0.7973], ["Bi", "1a", 0, 0, 0.6886], ["Bi", "1b", "1/3", "2/3", 0.1993]]}}, "notes_on_the_results": {"notes": ["With a gap as narrow as this crystal's, r²SCAN+rVV10 can put the wrong valley lowest, as it does in Ge.", "The formation energy is relative to bcc Rb, bcc K, grey Sn and rhombohedral Bi.", "No moments survive from a start with parallel spins.", "The band gap is indirect, from a point near k = (0.04, 0.03, 0) to Γ. At their nearest, the two edges' k-points lie 0.10 Å⁻¹ apart. The least direct gap lies at a point near k = (0.04, 0, 0). Here k is in the reciprocal axes of the conventional cell."], "on_the_method": {"known_error": "On compounds with a large volume per atom in our tests, it missed measured formation enthalpies by 0.06 eV per atom and volumes by 1.7% on average. Its competing phases and elements may have used any of our builds. Put on one zero, their energies agreed within 0.13 meV per atom in nine of ten, but about one magnetic run in fifty ended in another state."}}, "run_times": {"relaxation_and_ground_state": ["The learned potential PET-MAD, first guess at the structure, which DFT may not use (6 atoms): 16 s on 4 vCPUs (AMD EPYC).", "Our DFT code, r²SCAN+rVV10 single point, 4 runs (6 atoms): from 4 s (72 k-points, light settings) to 6 s (72 k-points, spin-polarised, light settings) on 4 vCPUs (AMD EPYC), summing to 21 s.", "Our DFT code, r²SCAN+rVV10 relaxation (6 atoms, 144 k-points, 7 steps): 17 s on 4 vCPUs (AMD EPYC).", "Our DFT code, r²SCAN+rVV10 relaxation (6 atoms, 192 k-points, 5 steps): 6 s on 16 vCPUs (AMD EPYC).", "Our DFT code, r²SCAN+rVV10 single point with band energies, 5 runs (6 atoms, 144 k-points): from 7 s (bands at 19 k-points) to 11 s (bands at 70 k-points) on 4 vCPUs (AMD EPYC), summing to 43 s.", "Our DFT code, r²SCAN+rVV10+SOC single point with band energies, 2 runs (6 atoms, 72 k-points): 5 s (bands at 9 k-points) and 10 s (with a search for the band edges over many further k-points) on 16 vCPUs (AMD EPYC).", "Together these used 12 vCPU-minutes."]}}